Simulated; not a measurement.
{"formula": "Ta3GeB2", "space_group": "P6_3/mmc", "property": "optical response and colour of a metal", "method": {"name": "r²SCAN", "program": "dft", "known_error": "In our tests on 21 metals, its reflectance near 633 nm missed the measured one by 4 percentage points in the median, but by 19 to 28 in copper, TiN and AuAl₂, and in an earlier test by 38 in VN."}, "notes": ["The spectrum is that of independent particles, without local fields or spin–orbit coupling. The free electrons' damping isn't calculated, but taken as 0.1 eV. The transitions between bands are smeared by 0.1 eV, and their lifetimes, which would smooth peaks and dips, are left out.", "A reflectance is a flat surface's at normal incidence, and the colour is that of its mirror reflection in daylight. They and ε are means over polarisations. The film is free-standing and has that mean ε, and the sunlight is AM1.5G. The sphere is far smaller than the wavelength, and a value for a range is a mean over photon energy.", "The lowest plasmon is taken as the first energy at which ε₁ rises through zero with an ε₂ under 2, or under 5 if that zero is sharp. The strongest peak of energy loss can lie far higher. Over 8 eV ε₁ often grazes zero, so the plasmon can be many eV wide, and another zero could have counted. Its energy hasn't been tested against measurement."], "structure": {"cell": {"a": 3.268, "c": 17.914}, "sites": [["Ta", "2a", 0, 0, 0], ["Ta", "4f", "1/3", "2/3", 0.141], ["Ge", "2b", 0, 0, 0.25], ["B", "4f", "1/3", "2/3", 0.5743]], "relaxed_in": "r²SCAN", "starting_structure": "a calculated one from the Open Quantum Materials Database"}, "values": {"unscreened_plasma_energy_of_free_electrons_eV": 4.69, "least_unscreened_plasma_energy_over_polarisations_eV": 4.2, "polarisation_of_plasmon_and_onset": "along c", "lowest_plasmon_eV": 21.02, "interband_onset_eV": null, "reflectance_percent": {"450 nm": 48, "550 nm": 51, "633 nm": 54, "650 nm": 55}, "permittivity_at_633_nm": {"ε1": 3.4, "ε2": 24}, "interband_ε2": {"0.5 eV": 21, "0.75 eV": 25, "1 eV": 29, "1.25 eV": 22, "1.5 eV": 24, "2 eV": 23, "3 eV": 14, "5 eV": 14}, "colour_CIELAB": {"L*": 77, "a*": 1, "b*": 3, "C*": 4}, "sunlight_absorbed_by_an_opaque_piece_percent": 46, "daylight_through_a_10_nm_film_percent": 22, "width_of_hyperbolic_range_eV": 0.0, "absorption_of_a_small_sphere_in_water_um2_per_um3": {"400 to 700 nm": 13, "700 to 1350 nm": 4.9}, "mean_interband_ε2_from_800_to_2500_nm": 25}, "ground_state": {"method": "r²SCAN", "program": "dft", "energy_above_hull_meV_per_atom": 91, "magnetic_order": "none"}, "notes_on_the_results": {"notes": ["The free electrons' plasma energy is 4.69 eV (4.2 across c and 5.5 along c). The plasmon is given for light polarised along c, where the crystal conducts best. That polarisation's ε₁ first rises through zero at 1.21 eV, but with an ε₂ of 24 that is too damped to count as a plasmon. The lowest zero that is sharp, or has little loss, is the plasmon at 21.02 eV.", "Up to 8 eV, the mean ε₂ of the transitions between bands has local peaks of 32 at 0.9 eV and 26 at 1.8 eV. For light polarised along c, the ε₂ of the transitions between bands is already over 1 at 0.3 eV, the lowest energy that is looked at, so no onset is given. A clear window, in which it stays under 1 just above the plasmon, is looked for only where the plasmon lies under 5 eV.", "The absorption of a small sphere of it in water has no strong, clear peak between 0.5 and 5 eV, but rises to 36 μm² per μm³ by 5 eV. The sphere's plasmon needs ε₁ near −3.5 and a small ε₂.", "From 0.74 eV to 1.20 eV, ε₁ is negative for one polarisation and positive for another, and that is the widest of several such stretches. But to count as hyperbolic it has to be larger in size than ε₂ in both, and no such range is 0.05 eV wide. Within that stretch it comes nearest at 1.13 eV, where ε is 3.6 + 25i across c and −3.6 + 26i along c."]}, "run_times": {"this_property": ["r²SCAN single point with independent-particle optics (12 atoms, 507 k-points, 142 bands, k·p interpolation between the k-points): 81 s on 4 vCPUs (AMD EPYC)."]}}